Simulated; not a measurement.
{"step": "SiH3OH* → SiH2OH* + H*", "face": "Mo(111)", "about": "Part of a network of reactions for the thermal atomic layer deposition of Mo on itself. The slab was cut from the crystal at rev-vdW-DF2's lattice (a = 3.149 Å), and is 9.7 Å thick, with its lowest 50% of atoms held. In rev-vdW-DF2 its surface energy is 8% above that of the lowest face that was tried, (110). In rev-vdW-DF2's tests of this slab with Cl, CO and an adatom, a finer k-mesh than the energies' moved an energy of adsorption by up to 0.03 eV (1.5%), a wider cell (where the site was the same) by 0.010 eV (0.6%), and more held layers by 0.06 eV (3.7%), where the percentages are of those energies' mean size.", "method": "Plane-wave PAW DFT in our DFT code. rev-vdW-DF2 made the structures and vibrations, from starts that learned potentials proposed, and r²SCAN+rVV10, optB88-vdW and RPBE are single points on those structures. optB88-vdW is close kin to rev-vdW-DF2, so their agreement shows little, and RPBE has no dispersion, so it binds large fragments too weakly. A star marks what is adsorbed. Each fragment is alone in its cell on a clean face, where a film that grows is crowded and rough. Energies are electronic, with no zero-point energy unless they say so. The slab is Mo84, with its lowest 42 atoms held, in a cell of 1.20 nm² by 27.5 Å, with a dipole correction. Its k-mesh is 2×2 shifted for structures and 3×3 shifted for energies, which are extrapolated from a Gaussian smearing of 0.2 eV. Each energy had a search for lower electronic states. rev-vdW-DF2's also tested for a magnet, and the other methods have spin only where it found one. Wavenumbers are with the slab held still, so by the reduced mass the stretch of a bond to one of its atoms is too low, by up to about half where that atom is much the lighter. Reactants and products are each at their lowest found, and apart, from runs that aren't among those timed here. For a metal complex that any cycle doses, a whole silane, H2, O2, O3 and N2O, that is only among the forms in which it lands from the gas. Free molecules and solids were relaxed in rev-vdW-DF2 too, in cells and meshes of their own, and each method has one cutoff for them and the slab. Atoms count as bonded within 1.22 times the sum of their covalent radii plus 0.1 Å, and hollows of different stacking aren't told apart.", "search": "The learned potential PET-MAD began 18 scans and 40 guesses with the bonds half made, and refined the lowest, which it also tried at 24 other places. Another learned potential climbed from 32 copies of the lowest tops. DFT tried 2 of the lowest paths, and a lower one may exist. Moves between sites and conformers are taken to be faster than the step. One calculator jumped between all these structures, which is the likely cause of any warning on its trajectory's energy.", "known_errors": ["Against 15 barriers of small molecules on Ru, Rh, Ir and NiAl, derived from measurements (three are those of functionals that match molecular beams, one of them RPBE), the mean absolute error was 0.41 eV (46% of the mean size) in rev-vdW-DF2, 0.50 (55%) in r²SCAN+rVV10, 0.35 (39%) in optB88-vdW and 0.16 (18%) in RPBE. On average rev-vdW-DF2 put the 7 from the gas 0.56 eV (77%) too low, the 5 splittings on the surface 0.29 eV (31%) too low and the 3 recombinations 0.28 eV (22%) too high. In rev-vdW-DF2, 29 differences between them of over 0.2 eV (0.87 on average) were 58% off, and 86% had the right sign. So rev-vdW-DF2 missed our pass mark (0.2 eV and 25%, with differences under 50% off and 85% right in sign). RPBE met it. Trends between faces are barely tested. No measured case had a halogen, a precursor or a large ligand, or was on Mo or a silicide.", "A random 162 steps were searched again on PET-MAD alone, about three times as hard and from another seed. In rev-vdW-DF2 its top was over 0.1 eV lower (about 14% of a typical barrier) in 24, and that much higher in 11. Only 10 of the lower ones were converged saddles that lead to the products, and those were at most 0.5 eV lower.", "As a test of the program alone, VASP made r²SCAN+rVV10 single points on the same structures for 1099 steps of smaller fragments without spin. Its barriers differed from our DFT code's by a mean 0.004 eV (0.6% of their mean size), and by at most 0.03."], "outcome": "The top is a saddle that was converged on DFT's forces, with a negative curvature along its mode. DFT relaxations from its two sides gave the structures before and after it. Those could stop at 0.05 eV/Å, so either may be a shelf and no true minimum.", "top_above_the_reactants_eV": {"rev-vdW-DF2": 0.01, "r²SCAN+rVV10": 0.02, "optB88-vdW": 0.01, "RPBE": 0.02, "range": "0.01 eV, of values near zero (0.01 eV without RPBE)"}, "top_above_the_free_molecule_eV": {"rev-vdW-DF2": -1.81, "r²SCAN+rVV10": -2.06, "optB88-vdW": -1.74, "RPBE": -1.07, "range": "0.99 eV, 59% of their mean size (0.32 eV without RPBE)", "signs": "agree"}, "reaction_energy_eV": {"rev-vdW-DF2": -1.52, "r²SCAN+rVV10": -1.77, "optB88-vdW": -1.36, "RPBE": -1.46, "range": "0.41 eV, 27% of their mean size (0.41 eV without RPBE)", "signs": "agree"}, "rates": {"about": "By transition-state theory, at kT/h over the highest in free energy of the top and the two sides, with no tunnelling, diffusion or count of equivalent paths. Where two fragments meet, a constant is per site, and is to be multiplied by both coverages. The adsorbate's atoms vibrate harmonically on a rigid slab, with imaginary modes and those under 50 cm⁻¹ raised to that, which understates the entropy of what is loosely bound.", "°C": [200, 300, 400], "forward": {"rev-vdW-DF2_zero_point_change_to_the_top_eV": -0.02, "rev-vdW-DF2_prefactor_over_the_top_at_300_°C_per_s": "6.1e+12", "log10_rate_constant_per_s": {"rev-vdW-DF2": [12.9, 12.9, 12.9], "r²SCAN+rVV10": [12.8, 12.8, 12.9], "optB88-vdW": [12.9, 12.9, 12.9], "RPBE": [12.8, 12.8, 12.9], "range": [0.1, 0.1, 0.0], "range_without_RPBE": [0.1, 0.1, 0.0]}}, "backward": {"rev-vdW-DF2_zero_point_change_to_the_top_eV": -0.04, "rev-vdW-DF2_prefactor_over_the_top_at_300_°C_per_s": "3.8e+13", "log10_rate_constant_per_s": {"rev-vdW-DF2": [-2.5, 0.4, 2.4], "r²SCAN+rVV10": [-5.1, -1.8, 0.6], "optB88-vdW": [-0.7, 1.9, 3.7], "RPBE": [-1.8, 1.0, 2.9], "range": [4.4, 3.7, 3.1], "range_without_RPBE": [4.4, 3.7, 3.1]}}, "from_the_gas": {"about": "Of an ideal gas that is trapped at every collision, and then either leaves or takes this step, on 15 sites a nm².", "collisions_per_site_and_s_at_10_Pa": [12000.0, 11000.0, 9800.0], "log10_chance_per_collision": {"rev-vdW-DF2": [0.0, 0.0, 0.0], "r²SCAN+rVV10": [0.0, 0.0, 0.0], "optB88-vdW": [0.0, 0.0, 0.0], "RPBE": [0.0, 0.0, 0.0], "range": [0.0, 0.0, 0.0], "range_without_RPBE": [0.0, 0.0, 0.0]}}}, "in_rev-vdW-DF2": {"apart": {"SiH3OH*": "O to 1 Mo; Si to 3 Mo; H to 1 Mo (×2)", "H*": "H to 2 Mo", "SiH2OH*": "O to 1 Mo; Si to 7 Mo; H to 1 Mo (×2)"}, "along_the_path": {"before": {"eV_against_the_top_on_the_structures_mesh": -0.01, "parting_Si3–H5_Å": 1.8, "bonded": "O to 1 Mo; Si to 3 Mo; H to 1 Mo (×2)"}, "top": {"eV_against_the_top_on_the_structures_mesh": 0.0, "parting_Si3–H5_Å": 2.11, "bonded": "O to 1 Mo; Si to 3 Mo; H to 1 Mo (×2)"}, "after": {"eV_against_the_top_on_the_structures_mesh": -0.78, "parting_Si3–H5_Å": 4.1, "bonded": "O to 1 Mo; Si to 3 Mo; H to 2 Mo; H to 1 Mo"}}, "at_the_top": {"bonds_to_the_slab_Å": {"O1–Mo(s)": [2.25], "Si3–Mo(s)": [2.49, 2.88, 2.89], "H5–Mo(s)": [1.81], "H6–Mo(s)": [1.91]}, "own_bonds_Å": {"O1–H2": 0.97, "O1–Si3": 1.76, "Si3–H4": 1.5, "Si3–H6": 1.7}, "bader_charge_e": -0.76, "bader_charges_e": {"O1": -1.37, "H2": 0.58, "Si3": 1.68, "H4": -0.64, "H5": -0.42, "H6": -0.58}, "work_function_eV": {"clean": 4.27, "with_it": 4.08}, "d_band_centre_of_the_bonded_atoms_when_clean_eV": -0.12, "largest_move_of_a_slab_atom_Å": 0.12, "wavenumbers_cm-1": "265i 85 129 151 206 267 296 463 540 619 677 780 917 1142 1331 1508 2100 3652", "structure_Å": "O1 0.00 0.00 2.07; H2 0.46 -0.17 2.90; Si3 -0.50 1.64 1.67; H4 -0.48 2.37 2.98; H5 1.50 2.32 1.61; H6 -2.18 1.41 1.81; Mo(s) 0.45 -1.01 0.10; Mo(s) -0.39 1.43 -0.80; Mo(s) 1.27 3.27 0.09; Mo(s) -2.92 1.86 0.10"}}, "doubts": ["Some of these results are doubtful; see the notes after them."], "notes_on_the_results": {"doubts": ["On PET-MAD the molecule broke as it landed in 31 of 40 tries, so it probably also has a faster way to split than this one."]}, "run_times": ["a search for a fragment's poses with the learned potential PET-MAD (90 atoms): 374 s on 16 vCPUs (AMD EPYC).", "a search for a step's saddles with the learned potential PET-MAD (90 atoms): 1,358 s on 16 vCPUs (AMD EPYC).", "rev-vdW-DF2 search for a saddle and its ends in our DFT code, with the learned potential PET-MAD choosing the steps (90 atoms): 3,711 s on 16 vCPUs (Intel Xeon).", "rev-vdW-DF2 relaxation of a slab in our DFT code (84 atoms): 71 s on 16 vCPUs (Intel Xeon).", "rev-vdW-DF2 single point on a slab in our DFT code, with a search for lower electronic states, 3 runs (84 to 90 atoms): 73 to 595 s each on 16 vCPUs (AMD EPYC, Intel Xeon).", "r²SCAN+rVV10 single point on a slab in our DFT code, with a search for lower electronic states, 2 runs (84 to 90 atoms): 220 to 344 s each on 16 vCPUs (AMD EPYC, Intel Xeon).", "optB88-vdW single point on a slab in our DFT code, with a search for lower electronic states, 2 runs (84 to 90 atoms): 70 to 179 s each on 16 vCPUs (AMD EPYC, Intel Xeon).", "RPBE single point on a slab in our DFT code, with a search for lower electronic states, 2 runs (84 to 90 atoms): 80 to 206 s each on 16 vCPUs (AMD EPYC, Intel Xeon).", "searches for saddles and their ends with a learned potential, and not DFT (90 atoms): 36 s on one shared H100.", "rev-vdW-DF2 force constants of an adsorbate by finite differences in our DFT code (90 atoms): 819 s on 16 vCPUs (AMD EPYC)."]}